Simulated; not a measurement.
{"formula": "CsNa2Cl3·2H2O", "space_group": "C2/c", "property": "dielectric response", "method": {"name": "r²SCAN perturbation theory, at 0 K", "program": "dft"}, "notes": ["Harmonic stretches of bonds to H lie several per cent above the real ones.", "Any group that turns in the real crystal, and would add to the static permittivity, is held here in one orientation.", "The indices and the reflectance, at normal incidence, hold well below the gap and above the vibrations, and the polarisability is by Clausius and Mossotti's relation. A single permittivity is a mean over directions, and the single index and the reflectance follow from the mean electronic permittivity. The principal indices are listed lowest first, and the birefringence is their spread.", "Tensors have x along a and y in the plane of a and b, and a Born tensor is that of the atom at its site's listed position, with a row for each direction of the field. An element's sites are numbered in the structure's order.", "The listed frequencies are harmonic, at Γ and transverse, with each degenerate set given once. Stability away from Γ wasn't calculated.", "The remaining notes are on the crystal's structure and ground state.", "The gap in r²SCAN is typically 20 to 30% too narrow, by our tests."], "values": {"static_permittivity": 5.87, "electronic_permittivity": 2.39, "ionic_permittivity": 3.48, "refractive_index": 1.55, "principal_refractive_indices": [1.529, 1.55, 1.561], "birefringence": 0.031, "reflectance_below_the_gap": 0.046, "electronic_polarisability_Å3_per_formula_unit": 15.8, "static_permittivity_tensor": [[5.41, 0, -0.85], [0, 5.93, 0], [-0.85, 0, 6.28]], "electronic_permittivity_tensor": [[2.41, 0, 0.04], [0, 2.4, 0], [0.04, 0, 2.37]], "born_charges_e": [{"site": "Cs", "mean": 1.26, "tensor": [[1.31, 0.02, 0.05], [0.02, 1.25, 0.01], [0.04, 0.01, 1.23]]}, {"site": "Na1", "mean": 1.09, "tensor": [[1.17, -0.01, 0], [-0.06, 1.03, -0.05], [-0.02, -0.07, 1.07]]}, {"site": "Na2", "mean": 1.1, "tensor": [[1.02, 0, 0.06], [0, 1.13, 0], [0.08, 0, 1.14]]}, {"site": "O", "mean": -1.1, "tensor": [[-1.05, -0.08, -0.04], [-0.07, -1.18, 0.15], [-0.03, 0.14, -1.07]]}, {"site": "H1", "mean": 0.57, "tensor": [[0.45, 0.29, -0.15], [0.27, 0.85, -0.21], [-0.14, -0.19, 0.4]]}, {"site": "H2", "mean": 0.52, "tensor": [[0.6, -0.11, 0.26], [-0.11, 0.36, -0.07], [0.24, -0.07, 0.6]]}, {"site": "Cl1", "mean": -1.13, "tensor": [[-1.16, 0, -0.11], [0, -1.1, 0], [-0.11, 0, -1.12]]}, {"site": "Cl2", "mean": -1.15, "tensor": [[-1.17, 0.06, -0.07], [0.11, -1.19, -0.02], [-0.06, -0.06, -1.09]]}], "infrared_active_frequencies_cm-1": [41, 42, 48, 62, 65, 67, 83, 100, 100, 110, 115, 123, 125, 140, 147, 149, 153, 156, 168, 181, 196, 197, 208, 212, 232, 275, 306, 502, 514, 586, 594, 693, 700, 1659, 1661, 3456, 3456, 3556, 3566], "permittivity_that_each_adds": [0.41, 0.02, 0.34, 0.29, 0.0, 0.08, 0.04, 0.11, 0.0, 0.26, 0.02, 0.0, 0.0, 0.19, 0.06, 0.28, 0.21, 0.4, 0.36, 0.0, 0.08, 0.0, 0.0, 0.06, 0.08, 0.0, 0.01, 0.01, 0.02, 0.01, 0.01, 0.06, 0.03, 0.01, 0.0, 0.01, 0.01, 0.0, 0.01], "other_optical_frequencies_cm-1": [83, 85, 92, 93, 105, 112, 115, 129, 146, 146, 153, 159, 173, 181, 198, 213, 254, 299, 527, 534, 581, 591, 687, 699, 1667, 1671, 3449, 3459, 3551, 3572], "highest_polar_longitudinal_frequency_cm-1": 3585}, "structure": {"cell": {"a": 17.054, "b": 5.806, "c": 10.627, "beta": 127.33}, "sites": [["Cs", "4c", 0.25, 0.25, 0], ["Na", "4a", 0, 0, 0], ["Na", "4e", 0, 0.335, 0.25], ["O", "8f", 0.1071, 0.2962, 0.1811], ["H", "8f", 0.1133, 0.4348, 0.1353], ["H", "8f", 0.1755, 0.251, 0.261], ["Cl", "4e", 0, 0.8199, 0.25], ["Cl", "8f", 0.1584, 0.2677, 0.5736]], "relaxed_in": "r²SCAN", "starting_structure": "a measured one from the Crystallography Open Database"}, "ground_state": {"method": "r²SCAN", "program": "dft", "energy_above_hull_meV_per_atom": 0, "magnetic_order": "none"}, "notes_on_the_results": {"notes": ["Of the 3.48 that the ions add to the mean permittivity, 0.41 comes from the vibration at 41 cm⁻¹ (kinetic energy 84% Cs), 0.40 from that at 156 cm⁻¹ (69% Na and 28% Cl) and 0.36 from that at 168 cm⁻¹ (46% Na, 42% Cl and 11% O). The polar vibrations' mean frequency, weighted by what each adds and taken over inverse squares, is 76 cm⁻¹.", "The lowest optical vibration's kinetic energy is 84% Cs, and the highest one's 94% H.", "The structure's symmetry forbids piezoelectricity."], "on_the_method": {"known_error": "In our tests against measurements, in r²SCAN, electronic permittivities of main-group and closed-shell compounds were typically 4% too high (65 crystals), and static ones under 20 were 4% off (85, mostly measured at room temperature), but no tested crystal was molecular or hydrogen-bonded."}}, "run_times": {"this_property": ["r²SCAN DFPT Γ-point phonons, permittivity and Born charges with their ground state (24 atoms, 24 k-points, further k-points of its own for the field's response): 60 s on 16 vCPUs (Intel Xeon)."]}}